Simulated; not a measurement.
{"formula": "Ag3HBr4", "space_group": "P2_1", "property": "band gap", "method": {"name": "HSE06, without phonons or spin–orbit coupling, but for the values that name the coupling", "program": "dft", "known_error": "In our tests on 80 compounds of Cu or Ag, HSE06 missed the measured gap by 0.35 eV on average, and was usually too narrow."}, "notes": ["Coordinates of k are in the reciprocal axes of the conventional cell."], "caution": "The crystal's structure or ground state is in some doubt; see the notes after the results.", "structure": {"cell": {"a": 7.026, "b": 7.239, "c": 7.633, "beta": 93.42}, "sites": [["Ag", "2a", 0.1967, 0.0396, 0.4633], ["Ag", "2a", 0.2083, 0.5584, 0.446], ["Ag", "2a", 0.1604, 0.5, 1.0577], ["H", "2a", 0.4359, 0.259, 0.865], ["Br", "2a", 0.0639, 0.8161, 0.1882], ["Br", "2a", 0.0722, 0.7915, 0.6996], ["Br", "2a", 0.4382, 0.2406, 1.0596], ["Br", "2a", 0.4442, 0.2939, 0.5871]], "relaxed_in": "r²SCAN+rVV10", "starting_structure": "a calculated one from the Alexandria database"}, "values": {"band_gap_eV": 2.31, "gap_type": "indirect", "valence_top_at": "zone-boundary point k = (0.5, 0, 0)", "conduction_bottom_at": "Γ", "least_direct_gap_eV": 2.5, "least_direct_gap_at": "Γ", "band_gap_with_spin_orbit_eV": 2.3}, "ground_state": {"method": "r²SCAN+rVV10", "program": "dft", "energy_above_hull_meV_per_atom": 58, "band_gap_eV": 1.53, "magnetic_order": "none"}, "notes_on_the_results": {"notes": ["The gap with spin–orbit coupling is HSE06's, less the 0.01 eV that the coupling takes from the gap in r²SCAN on this structure.", "The remaining notes are on the crystal's structure and ground state.", "The crystal's relaxation moved far from the starting structure."]}, "run_times": {"this_property": ["HSE06 single point with band energies (16 atoms, 36 k-points, bands at 5 k-points): 56 s on 16 vCPUs (Intel Xeon).", "r²SCAN single point (16 atoms, 36 k-points): 43 s on 4 vCPUs (Intel Xeon).", "r²SCAN single point (16 atoms, 120 k-points): 18 s on 16 vCPUs (Intel Xeon).", "r²SCAN single point with band energies (16 atoms, 36 k-points, bands at 47 k-points): 31 s on 16 vCPUs (Intel Xeon).", "r²SCAN single point with band energies (16 atoms, 36 k-points, bands at 10 k-points): 46 s on 4 vCPUs (Intel Xeon).", "r²SCAN+SOC single point with band energies (16 atoms, 36 k-points, with a search for the band edges over many further k-points): 2.3 min on 16 vCPUs (Intel Xeon).", "Together these used 71 vCPU-minutes.", "Of these, the runs added for a study of the band edges with spin–orbit coupling (methods run: r²SCAN, r²SCAN+SOC) used 56 vCPU-minutes.", "A calculation may also rest on runs that weren't added for it."]}}